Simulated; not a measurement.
{"series": "RhH(CO)4* → RhH(CO)3* + CO* on Rh(111)", "what_changes": "the layer that covers the face", "about": "These values are gathered from the members' own records, and the series may have further members that aren't given here. A pair of members is compared in the methods that have both. The methods disagree on it if two put it in opposite orders, each by more than any stated margin, and it's otherwise too close to tell if one is within that margin. Signs are counted likewise. A percentage is null where the mean size is within the margin. Agreement between methods doesn't show that they're right.", "quantities": [{"quantity": "the top above the free molecule, in eV", "methods_and_checks": ["Plane-wave PAW DFT. rev-vdW-DF2 made the structures and vibrations, from starts that learned potentials proposed, and r²SCAN+rVV10, optB88-vdW and RPBE are single points on those structures. optB88-vdW is close kin to rev-vdW-DF2, so their agreement shows little. RPBE has no dispersion, so it binds large fragments too weakly, to the slab and to each other. A star marks what is adsorbed. Energies are electronic, with no zero-point energy unless they say so. PET-MAD ran with D3 dispersion. A covered cell keeps its whole layer, and no barrier to getting through that is counted. Against 15 barriers of small molecules on Ru, Rh, Ir and NiAl, derived from measurements (three are those of functionals that match molecular beams, one of them RPBE), the mean absolute error was 0.41 eV (46% of the mean size) in rev-vdW-DF2, 0.50 (55%) in r²SCAN+rVV10, 0.35 (39%) in optB88-vdW and 0.16 (18%) in RPBE. On average rev-vdW-DF2 put the 7 from the gas 0.56 eV (77%) too low, the 5 splittings on the surface 0.29 eV (31%) too low and the 3 recombinations 0.28 eV (22%) too high. In rev-vdW-DF2, 29 differences between them of over 0.2 eV (0.87 on average) were 58% off, and 86% had the right sign. So rev-vdW-DF2 missed our pass mark (0.2 eV and 25%, with differences under 50% off and 85% right in sign). RPBE met it. Trends between faces are barely tested. No measured case had a halogen, a precursor or a large ligand, or was on Mo or a silicide. That check is of clean faces. Among spectators only two values were checked, water's binding among O on Ru and CO's barrier to burning among O on Rh (with 0.44 of a layer, against the measured 0.5), and the mean absolute error was 0.18 eV (20% of the mean size) in rev-vdW-DF2, 0.33 (37%) in r²SCAN+rVV10, 0.18 (21%) in optB88-vdW and 0.27 (30%) in RPBE. These are too few for a pass."], "members": [{"member": "none", "rev-vdW-DF2": -3.44, "r²SCAN+rVV10": -4.15, "optB88-vdW": -3.36, "RPBE": -1.79}, {"member": "NH*, 6 in the cell, or 6.0 a nm²", "note": "On the lowest proposed path DFT found no saddle, and its start relaxed straight to the products. Its own record lists doubts.", "rev-vdW-DF2": -2.89, "r²SCAN+rVV10": -3.43, "optB88-vdW": -2.83, "RPBE": -0.88}, {"member": "CO*, 8 in the cell, or 7.9 a nm²", "note": "The Rh–O distance is already 2.54 Å in the minimum before this saddle, as such a bond is stretched in the reactant too. Its own record lists doubts.", "rev-vdW-DF2": -2.52, "r²SCAN+rVV10": -3.28, "optB88-vdW": -2.67, "RPBE": 0.0}, {"member": "O*, 8 in the cell, or 7.9 a nm²", "note": "On the lowest proposed path DFT found no saddle, and its products relaxed straight back to the reactants. The path may rise further, so the barrier is a lower bound for it. Its own record lists doubts. ", "rev-vdW-DF2": -1.49, "r²SCAN+rVV10": -2.03, "optB88-vdW": -1.47, "RPBE": 0.52}, {"member": "H*, 10 in the cell, or 9.9 a nm²", "note": "Its own record lists doubts.", "rev-vdW-DF2": -3.42, "r²SCAN+rVV10": -3.98, "optB88-vdW": -3.37, "RPBE": -1.62}], "agreement": {"margin": 0.05, "all methods but RPBE": {"on_each_member's_sign": {"agree": 5, "disagree": 0}, "on_each_pair's_order": {"agree": 9, "disagree": 0, "too_close_to_tell": 1}}, "all methods": {"on_each_member's_sign": {"agree": 3, "disagree": 1, "too_close_to_tell": 1}, "on_each_pair's_order": {"agree": 9, "disagree": 0, "too_close_to_tell": 1}}, "r²SCAN+rVV10 against rev-vdW-DF2": {"on_each_member's_sign": {"agree": 5, "disagree": 0}, "on_each_pair's_order": {"agree": 9, "disagree": 0, "too_close_to_tell": 1}, "mean_difference": -0.622, "mean_absolute_difference_as_percent_of_the_mean_size": 22.6, "mean_absolute_difference_in_changes_between_members_as_percent_of_their_mean_size": 12.7}, "optB88-vdW against rev-vdW-DF2": {"on_each_member's_sign": {"agree": 5, "disagree": 0}, "on_each_pair's_order": {"agree": 9, "disagree": 0, "too_close_to_tell": 1}, "mean_difference": 0.012, "mean_absolute_difference_as_percent_of_the_mean_size": 2.6, "mean_absolute_difference_in_changes_between_members_as_percent_of_their_mean_size": 10.4}, "RPBE against rev-vdW-DF2": {"on_each_member's_sign": {"agree": 3, "disagree": 1, "too_close_to_tell": 1}, "on_each_pair's_order": {"agree": 9, "disagree": 0, "too_close_to_tell": 1}, "mean_difference": 2.0, "mean_absolute_difference_as_percent_of_the_mean_size": 72.6, "mean_absolute_difference_in_changes_between_members_as_percent_of_their_mean_size": 40.6}}}]}